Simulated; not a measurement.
{"formula": "WFe2", "space_group": "P6_3/mmc", "property": "dilute substitutional solute", "of": {"solute": "Sn"}, "method": {"name": "r²SCAN supercell, relaxed in a fixed cell and corrected for its strain", "program": "dft", "known_error": "In pure non-magnetic metals, plain r²SCAN missed 22 measured heats of solution by 0.13 eV on average and up to 0.5, 32 changes of volume by 0.6 Å³ and up to 3.8, with transition metals' the worst, and 18 bindings with a vacancy by 0.07 eV and up to 0.2, and all three heats at saturation were 0.3 to 0.7 eV too high; no compound was checked; no magnet was checked in this functional."}, "notes": ["One atom of Sn took the place of one of W or Fe in a ferromagnetic supercell of 96 atoms that repeats every 9.6 Å, and the atoms were relaxed in the fixed cell. Each of three unlike sites was calculated.", "An element's sites are numbered in the order in which the structure lists them.", "The values leave out spin–orbit coupling.", "The remaining notes are on the crystal's structure and ground state.", "r²SCAN puts the magnetic metals Cr, Fe and Co too low in energy beside many of their compounds, so one that has been made can seem unstable, most of all where that element is among its competing phases.", "r²SCAN can give a metal moments that are too large, or that the real one lacks, and can choose the wrong order."], "values": {"replaces": "W", "heat_of_solution_from_its_element_eV": 0.21, "chemical_potential_of_the_replaced_atom_for_that_heat_from_its_element_eV": 0.0, "heat_of_solution_at_saturation_eV": 0.21, "change_of_volume_Å3_per_solute_atom": 3.8}, "structure": {"cell": {"a": 4.785, "c": 7.806}, "sites": [["W", "4f", "1/3", "2/3", 0.06], ["Fe", "2a", 0, 0, 0], ["Fe", "6h", 0.8301, 0.6602, 0.25]], "relaxed_in": "r²SCAN", "starting_structure": "a calculated one from the Materials Project"}, "ground_state": {"method": "r²SCAN", "program": "dft", "energy_above_hull_meV_per_atom": 133, "magnetic_order": "ferromagnetic"}, "notes_on_the_results": {"notes": ["Its heat of solution on W is 0.21 eV, counted from grey Sn (space group Fd-3m). By these energies the host lies above a mixture of other phases, and so can't grow in equilibrium. The conditions that those would set stand in for its growth, with a chemical potential, counted from the element at 0 K, of 0.00 eV for W. The heat would be 1.08 eV on Fe1 and 1.23 eV on Fe2. None of the compounds of Sn that were calculated would form first in that growth, so the heat at saturation is the same. The higher the heat at saturation, the less dissolves. The host lies 133 meV per atom above its competing phases of other formulas, and is taken as level with them for the chemical potentials, which is a convention: setting them by the host and some of those phases could move a heat by many times that much. r²SCAN puts grey tin about 0.1 eV too low beside the metal, which raises a heat that is counted from it.", "With the Sn on W, relaxing moves the nearest atoms: 12 Fe by 0.02 Å outwards; 4 W by 0.07 Å outwards. The Sn ends 0.03 Å off the site, and as nearest neighbours has 12 Fe at 2.82 Å and 4 W at 2.99 to 3.02 Å. By the cell's stress and the host's bulk modulus, each atom of Sn would swell the crystal by 3.8 Å³, or 30% of a mean atom's volume. The Sn has next to no moment. It changes the crystal's net moment by −1.16 μB.", "On Fe1 the Sn would change the volume by +7.2 Å³, and has 6 Fe at 2.51 Å and 6 W at 2.86 Å. On Fe2 it would change the volume by +8.1 Å³, and has 6 Fe at 2.44 to 2.52 Å and 6 W at 2.86 to 2.89 Å.", "No site between the atoms was calculated. Each cell was relaxed again after the Sn had been pushed 0.3 Å off its place, so that no symmetry could hold it. That gained no more than 0.02 eV. A lower form may still have been missed. Zero-point motion and the entropy of vibrations are left out."]}, "run_times": {"this_property": ["Choice of a supercell: 2 s on 16 vCPUs (AMD EPYC).", "r²SCAN single point (12 atoms, 1,152 k-points, spin-polarised): 43 s on 4 vCPUs (Intel Xeon 6975P-C).", "r²SCAN single point, 5 runs (spin-polarised): from 16 s (12 atoms, 1,152 k-points) to 12 min (96 atoms, 144 k-points) on 16 vCPUs (AMD EPYC), summing to 26 min.", "r²SCAN relaxation in a fixed cell, 9 runs (96 atoms, 18 k-points, spin-polarised): from 1.7 min (4 steps) to 6.6 min (5 steps) on 16 vCPUs (AMD EPYC), summing to 32 min.", "Together these used 15 vCPU-hours.", "Its runs, timed or not, include those on the perfect crystal, but not any shared ones behind its elements' energies and its competing phases."]}}